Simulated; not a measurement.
{"formula": "Ca3Fe2N4", "space_group": "Imm2", "property": "piezoelectric response", "method": {"name": "r²SCAN, from the Berry phases and stresses of strained cells, the Born charges and the vibrations at Γ, at 0 K, with those charges from Berry phases, and with the electronic permittivity in HSE06, in its magnetic order and averaged over that order's domains", "program": "dft", "known_error": "In our tests of r²SCAN on three crystals like wurtzite, d₃₃ was 2 to 20% from the measured one, and a soft crystal's coefficients, or those whose electrons' and atoms' parts largely cancel, can be much further off; none of those tests was on a magnet."}, "notes": ["Perturbation theory here doesn't take r²SCAN with spin, so the electronic permittivity, on which k² and g rest in part, is HSE06's. In our tests HSE06's electronic permittivity was 5% below the measured one in MnO, and 7 to 25% below PBEsol+U's in four oxides.", "The coefficients are the independent ones of one structural domain, in Voigt's notation, with x along a and y in the plane of a and b. e is for a held strain, and d for a free crystal. Both change sign in the inverted crystal.", "The remaining notes are on the crystal's structure and ground state.", "r²SCAN can choose the wrong magnetic order, or give one to a crystal that really has none."], "caution": "The crystal's structure or ground state is in some doubt; see the notes after the results.", "structure": {"cell": {"a": 4.822, "b": 10.27, "c": 5.906}, "sites": [["Ca", "2a", 0, 0, 0], ["Ca", "4d", 0, 0.3124, 0.2837], ["Fe", "4d", 0, 0.3846, 0.806], ["N", "2b", 0, 0.5, 0.0287], ["N", "2b", 0, 0.5, 0.5681], ["N", "4d", 0, 0.2211, 0.87]], "relaxed_in": "r²SCAN", "starting_structure": "a calculated one from the Materials Project"}, "values": {"largest_longitudinal_e_C_per_m2": 0.57, "largest_longitudinal_d_pC_per_N": 11.1, "largest_shear_d_pC_per_N": 21.8, "size_of_hydrostatic_d_pC_per_N": 5.7, "largest_longitudinal_g_mV_m_per_N": 91.0, "largest_thickness_coupling_k2_percent": 2.4, "largest_shear_thickness_coupling_k2_percent": 8.3, "largest_clamped_film_e31f_C_per_m2": 1.29, "largest_harvesting_figure_GPa": 13.7, "e_C_per_m2": {"e15": 0.27, "e24": -0.24, "e31": 0.63, "e32": -1.09, "e33": 0.23}, "d_pC_per_N": {"d15": 12.8, "d24": -7.6, "d31": 9.1, "d32": -12.7, "d33": 9.2}, "elastic_constants_GPa": {"C11": 132, "C12": 68.7, "C13": 32.3, "C22": 191, "C23": 75.6, "C33": 96.6, "C44": 31.8, "C55": 20.9, "C66": 33.8}}, "ground_state": {"method": "r²SCAN", "program": "dft", "energy_above_hull_meV_per_atom": 88, "magnetic_order": "antiferromagnetic"}, "notes_on_the_results": {"notes": ["The longitudinal e is largest in size along (x, y, z) = (0.00, 0.84, 0.54), at −0.57 C/m². Of that, −0.05 comes from the electrons with the atoms held, and −0.52 from the atoms' shifts, to which the vibration at 211 cm⁻¹ (75% Ca and 17% Fe, by kinetic energy) gives −0.30.", "A plate's most nearly longitudinal thickness vibration has a coupling k² of up to 2.4%, with the plate's normal along (x, y, z) = (0.72, 0.00, 0.69). Along it, the static permittivity with the cell held is 12.3, and the stiffness against stretching is 95 GPa. A shear thickness vibration's k² is up to 8.3%, with the normal along (x, y, z) = (0.35, 0.46, 0.82). Its motion is along (x, y, z) = (−0.52, 0.71, −0.47), with an e of 0.55 C/m² in size and a stiffness at zero field of 27.9 GPa. The static permittivity along that normal is 13.6.", "In a film that its substrate holds in the plane, the transverse coefficient e₃₁,f, which is the charge on its faces for a stretch in the plane, is up to 1.29 C/m² in size, with the film's normal along (x, y, z) = (0.31, 0.00, 0.95). With that normal, e₃₁,f is −1.29 C/m² for a stretch along (x, y, z) = (0.00, 1.00, 0.00), against +0.27 for one across that. Of the −1.29, −0.24 comes from the electrons with the atoms held, and −1.05 from the atoms' shifts, to which the vibration at 99 cm⁻¹ (89% Ca, by kinetic energy) gives −1.22. The harvesting figure e₃₁,f²/ε is up to 13.7 GPa, with the normal along (x, y, z) = (0.35, 0.00, 0.94), where the film's relative permittivity is 13.7.", "In size, the largest longitudinal d is 11.1 pC/N, along (x, y, z) = (0.65, 0.00, 0.76). The largest voltage coefficient g of a plate with electrodes on its faces, which is d over the free crystal's permittivity, both along its normal, is 91.0 mV m/N, along (x, y, z) = (0.75, 0.00, 0.66). The largest shear coefficient of any cut is 21.8 pC/N in size, with the field along c, and the shear in the plane normal to the field. The hydrostatic coefficient, which is the polarisation that an equal pressure on all sides gives, is 5.7 pC/N in size. For a field along the polar axis, in whichever sense gives the larger result, the least of the three principal strain coefficients is −9.2 pC/N.", "For comparison, the crystal was relaxed again and calculated wholly in PBEsol, with a U of 3.5 eV on Fe. Its volume there is 1.3% smaller. Its gap on the k-mesh is then 0.73 eV. That gives a largest longitudinal e of 0.63 C/m² and d of 15.4 pC/N. That relaxation, and any run in PBEsol with phonons or Berry phases, count in this record's times, but not in its values.", "The remaining notes are on the crystal's structure and ground state.", "Without a U, the gap in r²SCAN of a compound with moments on an open d shell can be several times too narrow."]}, "run_times": {"this_property": ["r²SCAN finite-difference Γ-point phonons with their ground state (18 atoms, 84 k-points, spin-polarised): 12 min on 16 vCPUs (Intel Xeon).", "r²SCAN single point with Berry-phase polarisation, 40 runs (18 atoms, spin-polarised): from 20 s to 2.4 min (both of those: 294 k-points) on 16 vCPUs, summing to 45 min.", "HSE06 single point (18 atoms, 30 k-points, spin-polarised): 71 s on 16 vCPUs (Intel Xeon).", "HSE06 DFPT permittivity and Born charges with their ground state (18 atoms, 30 k-points, further k-points of its own for the field's response, spin-polarised): 8.0 min on 32 vCPUs (Intel Xeon).", "PBEsol+U single point, 4 runs (18 atoms, spin-polarised): from 12 s (18 k-points, light settings) to 17 s (32 k-points) on 4 vCPUs (AMD EPYC), summing to 57 s.", "PBEsol+U single point (18 atoms, 128 k-points, spin-polarised): 22 s on 16 vCPUs (AMD EPYC).", "PBEsol+U search for the lowest filling of the orbitals, 2 runs (18 atoms, 8 k-points, spin-polarised, light settings): 12 to 14 s each on 4 vCPUs (AMD EPYC).", "PBEsol+U relaxation (18 atoms, 63 k-points, spin-polarised, 5 steps): 19 s on 16 vCPUs (AMD EPYC).", "PBEsol+U single point with band energies, 2 runs (18 atoms, 128 k-points, spin-polarised): 22 s (bands at 16 k-points) and 47 s (bands at 147 k-points) on 16 vCPUs (AMD EPYC).", "PBEsol+U DFPT Γ-point phonons, permittivity and Born charges with their ground state (18 atoms, 128 k-points, further k-points of its own for the field's response, spin-polarised): 5.2 min on 16 vCPUs (Intel Xeon).", "PBEsol+U single point with Berry-phase polarisation, 9 runs (18 atoms, 294 k-points, spin-polarised): 35 to 77 s each on 16 vCPUs, summing to 7.7 min.", "Together these used 24 vCPU-hours."]}}